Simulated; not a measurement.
{"formula": "BaTiO3", "space_group": "R3m", "property": "shifts of the vibrations at Γ with pressure", "method": {"name": "harmonic modes at Γ, from force constants by perturbation theory in r²SCAN, in cells with 2% less and more volume, with the shape and atoms relaxed", "program": "The DFT code, with our own scripts for the modes and their slopes", "known_error": "In our tests on 14 insulators without moments, half of 62 measured slopes, all under 10 cm⁻¹ per GPa, were met within 0.4, and nine in ten within 1.1."}, "notes": ["A Grüneisen parameter is −d ln ν/d ln V, and a slope is that times the frequency over the bulk modulus, both at zero pressure and 0 K.", "Polar modes are taken at their transverse frequencies.", "In our tests, two codes' Grüneisen parameters differed by up to 0.15 for lines above 170 cm⁻¹, and mostly by up to 0.4 for those from 90 to 150, and none under 90 was compared.", "The remaining notes are on the crystal's structure and ground state.", "The gap in r²SCAN is typically 20 to 30% too narrow, by our tests."], "structure": {"cell": {"a": 5.68, "c": 6.994}, "sites": [["Ba", "3a", 0, 0, 0], ["Ti", "3a", 0, 0, 0.4866], ["O", "9b", 0.1635, 0.8365, 0.3496]], "relaxed_in": "r²SCAN", "starting_structure": "a measured one from the Crystallography Open Database"}, "values": {"highest_mode_slope_cm-1_per_GPa": -4.1, "highest_mode_gruneisen_parameter": -0.86, "least_gruneisen_parameter_of_modes_from_50_cm-1": -5.64, "modes": [{"frequency_cm-1": 170, "symmetry": "E", "allowed_in": "Raman and infrared", "gruneisen_parameter": 2.22, "slope_cm-1_per_GPa": 3.3, "kinetic_energy_and_motion": "O 42%, Ba 40%, Ti 18%"}, {"frequency_cm-1": 172, "symmetry": "A1", "allowed_in": "Raman and infrared", "gruneisen_parameter": 2.21, "slope_cm-1_per_GPa": 3.3, "kinetic_energy_and_motion": "Ba 41%, O 34%, Ti 25%"}, {"frequency_cm-1": 243, "symmetry": "E", "allowed_in": "Raman and infrared", "gruneisen_parameter": -5.64, "slope_cm-1_per_GPa": -12.0, "kinetic_energy_and_motion": "Ti 61%, O 38%; stretches Ti–O"}, {"frequency_cm-1": 288, "symmetry": "A2", "allowed_in": "neither Raman nor infrared", "gruneisen_parameter": 1.09, "slope_cm-1_per_GPa": 2.8, "kinetic_energy_and_motion": "O 100%"}, {"frequency_cm-1": 303, "symmetry": "A1", "allowed_in": "Raman and infrared", "gruneisen_parameter": -3.75, "slope_cm-1_per_GPa": -9.9, "kinetic_energy_and_motion": "Ti 54%, O 46%; stretches Ti–O"}, {"frequency_cm-1": 307, "symmetry": "E", "allowed_in": "Raman and infrared", "gruneisen_parameter": 0.47, "slope_cm-1_per_GPa": 1.3, "kinetic_energy_and_motion": "O 100%"}, {"frequency_cm-1": 478, "symmetry": "E", "allowed_in": "Raman and infrared", "gruneisen_parameter": 0.72, "slope_cm-1_per_GPa": 3.0, "kinetic_energy_and_motion": "O 100%; stretches Ti–O"}, {"frequency_cm-1": 541, "symmetry": "A1", "allowed_in": "Raman and infrared", "gruneisen_parameter": -0.86, "slope_cm-1_per_GPa": -4.1, "kinetic_energy_and_motion": "O 100%; stretches Ti–O"}], "bulk_modulus_GPa": 114, "percent_change_of_axes_for_1_percent_of_volume": {"a": 0.3, "c": 0.39}}, "measured": ["The measured highest Raman-active phonon that isn't an LO mode is 522 cm⁻¹, at a low temperature, by Raman spectroscopy, on a single crystal (Tenne et al., Physical Review B, 2004).", "A measured frequency includes anharmonicity, which a harmonic one leaves out, and a mode that the measurement doesn't see can lie higher.", "Measured: bulk modulus 124 GPa (rhombohedral perovskite, 175 K, high-pressure neutron powder diffraction)."], "ground_state": {"method": "r²SCAN", "program": "dft", "energy_above_hull_meV_per_atom": 0, "magnetic_order": "none"}, "notes_on_the_results": {"notes": ["A separate calculation of its harmonic spectrum, by frozen waves, found no imaginary mode at its own wavevectors."]}, "run_times": {"this_property": ["r²SCAN relaxation in a fixed cell, 5 runs (5 atoms, 9×9×9 k-mesh): from 8 s (1 step) to 34 s (6 steps) on 4 vCPUs (AMD EPYC), summing to 92 s.", "r²SCAN DFPT Γ-point phonons with their ground state, 3 runs (5 atoms, 128 k-points): 27 to 64 s each on 4 vCPUs, summing to 2.6 min.", "Together these used 16 vCPU-minutes."]}}